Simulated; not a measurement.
{"formula": "Ti8Cu3Zn", "space_group": "P4/mmm", "property": "relaxed structure and formation energy", "method": {"name": "r²SCAN", "program": "dft", "known_error": "On alloys and other crystals with few anions or none in our tests, it missed measured formation enthalpies by 0.05 eV per atom and volumes by 1.5% on average. Its competing phases and elements may have used any of our builds. Put on one zero, their energies agreed within 0.13 meV per atom in nine of ten, but about one magnetic run in fifty ended in another state."}, "notes": ["A learned potential took the relaxation's first steps, and DFT finished it. No distortion of lower symmetry was looked for, except any that an order of spins or orbitals brings, so the crystal may be unstable against one.", "The hull is built from a list of measured and predicted phases of these elements, in the same method. Most of those were relaxed by a learned potential and then loosely by DFT, which in a few left the potential's cell as it was.", "In our tests the cohesive energies of 22 transition metals missed by 0.4 eV per atom on average, and a compound carries its elements' errors in proportion.", "The states at the Fermi level are averaged over about 0.1 eV.", "A label such as Ti1 counts that element's sites, in the structure's order.", "The formation energy is relative to ω-Ti (lower in r²SCAN than its usual form), fcc Cu and hcp Zn.", "Our list of phases has no other structure of this formula, so none was compared."], "values": {"formation_energy_eV_per_atom": -0.132, "energy_above_hull_meV_per_atom": 1, "cohesive_energy_eV_per_atom": 4.35, "band_gap_eV": 0.0, "states_at_fermi_level_per_eV_per_atom": 0.51, "unenhanced_sommerfeld_coefficient_mJ_per_K2_per_mol_of_atoms": 1.21, "density_g_per_cm3": 5.73, "volume_Å3_per_atom": 15.42, "magnetic_order": "none", "dimensions_of_bonding": 3, "is_polar": false, "nearest_neighbours_Å": {"Ti–Cu": 2.68, "Ti–Zn": 2.76}, "neighbours": {"Ti1, Ti2 and Ti3": "4 Cu at 2.68 to 2.70 Å and 9 Ti (8 at 2.80 to 2.93 and 1 at 3.43 Å)", "Ti4": "4 Zn at 2.76 Å and 8 Ti (4 at 2.82 and 4 at 2.93 Å) [cuboctahedron]", "Cu1 and Cu2": "8 Ti at 2.68 to 2.70 Å and 4 Cu at 2.93 Å [cuboctahedron]", "Zn": "8 Ti at 2.76 Å and 4 Zn at 2.93 Å [cuboctahedron]"}, "lowest_mixture_of_other_formulas": [{"formula": "Ti2Cu", "space_group": "I4/mmm", "share_of_atoms": 0.75, "formation_energy_eV_per_atom": -0.117, "structure_is_from": "the Materials Project"}, {"formula": "Ti2Zn", "space_group": "I4/mmm", "share_of_atoms": 0.25, "formation_energy_eV_per_atom": -0.18, "structure_is_from": "the Materials Project"}], "energy_above_that_mixture_meV_per_atom": 1}, "structure": {"cell": {"a": 2.931, "c": 21.538}, "sites": [["Ti", "2g", 0, 0, 0.1673], ["Ti", "2g", 0, 0, 0.3268], ["Ti", "2h", 0.5, 0.5, 0.0796], ["Ti", "2h", 0.5, 0.5, 0.4154], ["Cu", "1a", 0, 0, 0], ["Cu", "2h", 0.5, 0.5, 0.2476], ["Zn", "1b", 0, 0, 0.5]], "relaxed_in": "r²SCAN", "before_relaxation": {"source": "a guess, made by putting other elements into another crystal's structure, and relaxing or resizing it with learned potentials", "space_group": "P4/mmm", "cell": {"a": 2.972, "c": 20.993}, "sites": [["Ti", "2g", 0, 0, 0.1678], ["Ti", "2g", 0, 0, 0.326], ["Ti", "2h", 0.5, 0.5, 0.0791], ["Ti", "2h", 0.5, 0.5, 0.4155], ["Cu", "1a", 0, 0, 0], ["Cu", "2h", 0.5, 0.5, 0.2468], ["Zn", "1b", 0, 0, 0.5]]}}, "notes_on_the_results": {"notes": ["The relaxed crystal is itself among the listed phases, one built by analogy with a form of Ti₈NiCu₃.", "No lower state came from starting with parallel or opposed spins."]}, "run_times": {"relaxation_and_ground_state": ["The learned potential PET-MAD, first guess at the structure, which DFT may not use (12 atoms): 12 s on 4 vCPUs (AMD EPYC).", "r²SCAN single point, 10 runs (12 atoms): from 7 s (242 k-points, light settings) to 49 s (242 k-points, spin-polarised, light settings) on 4 vCPUs (AMD EPYC), summing to 3.7 min.", "r²SCAN single point, 4 runs (24 atoms, spin-polarised, light settings): from 16 s (121 k-points) to 30 s (162 k-points) on 16 vCPUs (AMD EPYC), summing to 84 s.", "r²SCAN relaxation (12 atoms, 196 k-points, 6 steps): 15 s on 16 vCPUs (AMD EPYC).", "r²SCAN single point with band energies (12 atoms, 242 k-points, bands at 147 k-points): 15 s on 16 vCPUs (AMD EPYC).", "Together these used 46 vCPU-minutes."]}}